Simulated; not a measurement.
{"formula": "Sn4Sb3", "space_group": "R-3m", "property": "plasma frequency and Fermi velocity", "method": {"name": "r²SCAN+rVV10", "program": "The DFT code and BoltzTraP2 26.3.1", "known_error": "In our tests on 28 metals, its plasma frequencies missed the measured ones by 13% in the median and were mostly too high, most of all in the magnets Fe and FeSn, at 1.7 and 2.6 times the measured."}, "notes": ["BoltzTraP2 interpolated the bands from 1914 irreducible k-points. The sums over the Fermi surface are at 300 K, without spin–orbit coupling. The plasma frequency is Drude's, unscreened. All electrons are taken to have one mean free path λ, which isn't calculated. Correlations that make electrons heavier are left out."], "values": {"plasma_frequency_eV": 5.72, "rms_fermi_velocity_1e5_m_per_s": 10.6, "resistivity_times_mean_free_path_1e-16_ohm_m2": 17.2, "lowest_plasma_frequency_eV": 4.42, "highest_plasma_frequency_eV": 6.26, "resistivity_times_mean_free_path_along_best_axis_1e-16_ohm_m2": 14.8, "resistivity_times_mean_free_path_along_worst_axis_1e-16_ohm_m2": 25.9}, "structure": {"cell": {"a": 4.333, "c": 37.492}, "sites": [["Sn", "6c", 0, 0, 0.1394], ["Sn", "6c", 0, 0, 0.2875], ["Sb", "3a", 0, 0, 0], ["Sb", "6c", 0, 0, 0.4307]], "relaxed_in": "r²SCAN+rVV10", "starting_structure": "a calculated one from the Alexandria database"}, "ground_state": {"method": "r²SCAN+rVV10", "program": "dft", "energy_above_hull_meV_per_atom": 6, "magnetic_order": "none"}, "notes_on_the_results": {"notes": ["The plasma frequency is 6.26 eV in the ab plane and 4.42 along c, with a root mean square of 5.72. On their own k-mesh, these sums have 0.32 states per eV and atom at the Fermi level.", "The resistivity times λ is 14.8 × 10⁻¹⁶ Ω m² in the ab plane and 25.9 along c, with a harmonic mean of 17.2."]}, "run_times": {"this_property": ["r²SCAN+rVV10 single point with band energies (7 atoms, 338 k-points, bands at 49 k-points): 13 s on 4 vCPUs (AMD EPYC).", "r²SCAN+rVV10 single point with band energies, 8 runs (7 atoms, 338 k-points): from 8 s (bands at 111 k-points) to 43 s (bands at 1,914 k-points) on 16 vCPUs (AMD EPYC), summing to 2.5 min.", "BoltzTraP2, band interpolation and Boltzmann transport, 5 runs (7 atoms): from 10 s (5 bands, 49 irreducible k-points) to 37 s (6 bands, 1,914 irreducible k-points) on 4 vCPUs (AMD EPYC), summing to 90 s.", "Together these used 47 vCPU-minutes."]}}